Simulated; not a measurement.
{"formula": "BiSc(BO3)2", "space_group": "R-3", "property": "point defect", "of": {"defect": "interstitial O"}, "method": {"name": "HSE06 supercell at one k-point, with the atoms held where r²SCAN left them after a search in PBEsol, and corrected for its size", "program": "VASP 6.6.1, with our DFT code for the band gap and the permittivities, and pydefect 0.10.1 for the correction"}, "notes": ["Charges from +2 to −2 were calculated, in a supercell of 80 atoms whose images lie 9.9 Å apart. There, at one mean-value k-point, away from Γ, VASP relaxed 16 defect structures with PBEsol, and then, with r²SCAN, the best at each charge that the defect held. A relaxation stops, often at its first step in the second functional, once it is predicted to gain under 4 meV more in the first or 8 meV in the second, and that gain is counted. One that runs out of steps may have up to 50 meV left. The size correction (after Kumagai and Oba) uses a static permittivity of 19 to 22 by axis.", "Each charge's spin was chosen at a k-point that splits degenerate levels, and in PBEsol unless another came close there, so a higher one may be the true one. Only its likeliest places were calculated, so a lower one may have been missed. Only the nearest neighbours are listed, so longer bonds may be left out.", "The remaining notes are on the crystal's structure and ground state.", "With spin–orbit coupling a gap in r²SCAN is usually too narrow, so it needn't be nearer the real one than the gap without."], "caution": "Some of these results are doubtful; see the notes after them.", "structure": {"cell": {"a": 4.949, "c": 16.133}, "sites": [["Bi", "3a", 0, 0, 0], ["Sc", "3b", 0, 0, 0.5], ["B", "6c", 0, 0, 0.2438], ["O", "18f", 0.0341, 0.2937, 0.2448]], "relaxed_in": "r²SCAN", "starting_structure": "a calculated one, made by putting other elements into a structure from the Materials Project or the Crystallography Open Database and relaxing it with the learned potential PET-OMat"}, "values": {"host_band_gap_eV": 5.13, "stable_charges": null, "transition_levels": [{"charges": "+2/+1", "above_valence_band_eV": null, "below_conduction_band_eV": null}, {"charges": "+1/0", "above_valence_band_eV": 0.42, "below_conduction_band_eV": 4.71}, {"charges": "0/-2", "above_valence_band_eV": 1.48, "below_conduction_band_eV": 3.65}]}, "ground_state": {"method": "r²SCAN", "program": "our DFT code", "energy_above_hull_meV_per_atom": 0, "magnetic_order": "none"}, "notes_on_the_results": {"notes": ["VASP then ran HSE06 on five of the defect's structures and on the perfect cell, with the atoms held. Those are the states that were stable in r²SCAN or might become so, and the hybrid hasn't tested any other charge. The valence-band top is the perfect cell's highest level, moved by r²SCAN's step from its k-point to the true top, and the gap of 5.1 eV is HSE06's by our DFT code. These values leave out spin–orbit coupling, which narrows the ground state's gap by 0.79 eV.", "The study in r²SCAN has these doubts. At a charge of +2, but for the move of the valence-band top to HSE06's, holes are bound hardly more deeply than in the perfect crystal, if at all, and may lie on the host. So that charge isn't counted. Whether a charge more positive than +1 is stable isn't known, since that turns on an energy that this method can't give. The hybrid ran only on its structures, so a level beside a charge of +2 isn't settled here either.", "As the Fermi level rises through the gap, the defect's charge seems to go from +2 to +1, then 0, then −2. (+2/+1) isn't settled, and came out 0.35 eV above the valence-band top and 4.78 eV below the conduction-band bottom. (+1/0) lies 0.42 eV above the valence-band top and 4.71 eV below the conduction-band bottom. (0/−2) lies 1.48 eV above the valence-band top and 3.65 eV below the conduction-band bottom. It takes more than one electron at once (negative U), and there the charge −1 lies 0.40 eV higher.", "Counting from the valence-band top, the study from r²SCAN's energies, in the same gap, has (+2/+1) at 0.41 eV; (+1/0) at 0.63 eV; (0/−2) at 1.33 eV. Not all of that study's levels are settled.", "At a charge of −2, it has 1 B at 1.44 Å, 1 Sc at 2.09 Å and 1 Bi at 2.22 Å, and one O atom has moved 0.8 Å away from it. At a charge of 0, it has 1 O at 1.45 Å. At a charge of +1, with one unpaired electron and 78% of the atoms' spin on five O and one Bi, it has 1 O at 1.42 Å. At a charge of +2, it has 1 O at 1.41 Å.", "At a charge of 0, HSE06 leaves a force of 0.9 eV/Å, net of any in the perfect cell, on an atom, so that state might gain up to some tenths of an eV by relaxing.", "In the study in r²SCAN, the last hole at a charge of +1 is bound hardly more deeply, if at all, than one that traps itself in the perfect crystal, which gains 0.49 eV with its self-interaction avoided. So it may belong or pass to the host, and that charge may not be stable. In such a compound of Bi, HSE06's gap may be too wide as well as too narrow, and the levels' depths err with it.", "The remaining notes are on the crystal's structure and ground state.", "Without spin–orbit coupling, a wide gap in r²SCAN of an oxide of Bi is typically within about 10% of the measured edge of absorption."], "on_the_method": {"known_error": "This sort of defect wasn't checked systematically, but donors' levels deeper than 0.1 eV were 0.3 eV from measured ones on average, and anion vacancies' 0.5 eV."}}, "run_times": {"this_property": ["Our DFT code, r²SCAN single point (10 atoms, 98 k-points): 6 s on 4 vCPUs (AMD EPYC).", "Our DFT code, HSE06 single point with band energies (10 atoms, 4×4×4 k-mesh, bands at 2 k-points): 20 s on 16 vCPUs (AMD EPYC).", "Our DFT code, r²SCAN single point with band energies (10 atoms, 196 k-points, bands at 4 k-points): 7 s on 4 vCPUs (AMD EPYC).", "Our DFT code, r²SCAN DFPT Γ-point phonons, permittivity and Born charges with their ground state (10 atoms, 98 k-points, further k-points of its own for the field's response): 19 s on 16 vCPUs (AMD EPYC).", "pydefect, finite-size charge corrections, 19 runs: 2 to 4 s each on 4 vCPUs, summing to 49 s.", "Its runs, timed or not, include those on the perfect crystal, and the semilocal search for the defect's structures."]}}